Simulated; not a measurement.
{"molecule": "BaI", "what": "The cross section and rate for the ionisation of barium monoiodide by electrons, with its polarisability, in the gas", "formula": "BaI", "about": "Each species is calculated as one molecule in vacuum, in its lowest form found. Molecules are chosen to fill series, and some have never been made.", "series": ["The ions of MI, in the gas", "The ions of BaX, in the gas"], "method": {"structure": "The lowest form found of the neutral, a doublet, from starts that the learned potential OrbMol-v2 proposed. It was relaxed in ωB97X-D3(BJ), in PySCF.", "cross_section": "The binary-encounter-Bethe (BEB) model of Kim and Rudd (Phys. Rev. A 50, 3954), a formula with no fitted constant, on the binding and kinetic energies of Hartree–Fock orbitals from PySCF 2.15.1. Those are in def2-TZVP. The level with the largest share (89%) of the orbital that ωB97X-D3(BJ)'s ion lacks is moved to ωB97M-V's vertical ionisation energy, as is any that lies above that, and the others keep Hartree–Fock's energies, which are often too deep. The rates depend strongly on those levels, so they're rougher than the peak. It's the total over all the ions that a collision gives, but leaves out excitation followed by autoionisation. Orbitals of like energies are listed together. Atoms beyond Ne have that basis uncontracted, and SBKJC core potentials, after Huo and Kim (Chem. Phys. Lett. 319, 576). Ionisation from those cores is left out. Ba's 5p shell would add 12% to BaF2's peak.", "on_G₀W₀'s_levels": "The same sum, on ωB97X-D3(BJ)'s orbitals in that basis, with their binding energies from PySCF's G₀W₀ (density-fitted, by analytic continuation), and with no level moved. Each estimates a band of the photoelectron spectrum, without spin–orbit coupling, though beyond about 20 eV a real band often breaks up into satellites. Levels that DFT puts deeper than 40 eV only keep DFT's energies, and are marked so. A level's make-up is Löwdin's, in the free atoms' orbitals. Each spin has levels of its own, which only roughly stand for the ion's multiplets.", "dipole_and_polarisability": "ωB97M-V without its VV10 term, in PySCF, with all electrons in x2c-TZVPPall and diffuse functions. The polarisability is the electronic part alone, from the dipole in small static fields."}, "checks_against_measurements": ["On 13 measured peak cross sections of main-group molecules (etchants, CO2 and halides of Si, Ga, Ge and Sn), BEB on Hartree–Fock's levels is off by a mean of 1.54 Å² (20.6%), and it misses the limits that were set beforehand (20% in values, 50% in their differences, and 85% of those with the right sign). Its mean signed error is -9.8%, and its largest is 3.71 Å². Its differences between related molecules are 38% off, and 10 of the 11 that are clearly not zero have the right sign. On those 13, BEB on G₀W₀'s levels is off by 22.7%, and misses the limits too. On 7 more (alcohols, oxides of nitrogen and C2H2), which are too few to judge, the two are off by 12.5% and 20.6%, or 16.1% and 19.5% with a rough value for SiMe4.", "The rates, and the cross sections away from the peak, aren't checked.", "On 240 measured photoelectron bands up to 20 eV, of 50 small closed-shell molecules with no metal (matched in order), G₀W₀ is off by a mean of 0.24 eV (1.6%) and at most 1.0 eV, which passes the limit of 3% that was set beforehand. On 58 measured first bands of closed shells, many with heavy atoms, G₀W₀ is off by a mean of 0.15 eV (1.3%) and at most 0.5 eV, which passes the limit of 3% that was set beforehand. Radicals' aren't checked.", "On 16 measured polarisabilities (of hydrides, halides, three metallocenes and OsO4), ωB97M-V is off by a mean of 0.31 Å³ (3.6%), which passes the limit of 6% that was set beforehand, as do its trends. It had no case like this one, so this counts as unchecked."], "vertical_ionisation_energy_eV": {"ωB97M-V": 4.86, "PBE0-D3(BJ)": 4.96, "r²SCAN-D4": 4.88, "B2GP-PLYP-D3(BJ)": 4.96, "CCSD(T)": 4.97}, "Hartree–Fock_orbitals_[binding_eV,kinetic_eV,electrons]": [[4.9, 2.2, 1, "moved to the ionisation energy"], [9.3, 12.0, 4], [9.8, 13.1, 2], [22.6, 10.1, 2]], "BEB_cross_section_Å²": {"8 eV": 3.23, "10 eV": 4.78, "12 eV": 6.91, "15 eV": 9.25, "20 eV": 11.4, "30 eV": 12.9, "50 eV": 12.6, "70 eV": 11.4, "100 eV": 9.8, "200 eV": 6.58, "500 eV": 3.42, "1000 eV": 1.97}, "its_peak": {"eV": 36, "Å²": 13.1}, "BEB_rate_coefficient_for_Maxwellian_electrons_m³_per_s": {"kT = 2 eV": {"value": 7.4e-15, "with_the_methods'_highest_and_lowest_ionisation_energies": [6.8e-15, 7.4e-15]}, "kT = 3 eV": {"value": 2.3e-14, "with_the_methods'_highest_and_lowest_ionisation_energies": [2.2e-14, 2.3e-14]}, "kT = 5 eV": {"value": 6.8e-14, "with_the_methods'_highest_and_lowest_ionisation_energies": [6.5e-14, 6.8e-14]}, "kT = 10 eV": {"value": 1.8e-13, "with_the_methods'_highest_and_lowest_ionisation_energies": [1.7e-13, 1.8e-13]}}, "on_G₀W₀'s_levels": {"G₀W₀_levels_[binding_eV,kinetic_eV,electrons,make-up]": [[5.1, 2.3, 1, "85% Ba 6s"], [9.0, 12.1, 4, "98% I 5p"], [9.4, 13.2, 2, "94% I 5p"], [19.4, 10.3, 2, "97% I 5s"]], "BEB_cross_section_Å²": {"8 eV": 2.62, "10 eV": 4.41, "12 eV": 6.65, "15 eV": 9.09, "20 eV": 11.4, "30 eV": 13.2, "50 eV": 12.9, "70 eV": 11.7, "100 eV": 10.1, "200 eV": 6.77, "500 eV": 3.51, "1000 eV": 2.02}, "its_peak": {"eV": 36, "Å²": 13.3}, "BEB_rate_coefficient_for_Maxwellian_electrons_m³_per_s": {"kT = 2 eV": 6.2e-15, "kT = 3 eV": 2.1e-14, "kT = 5 eV": 6.5e-14, "kT = 10 eV": 1.8e-13}, "agreement": "Its first level, at 5.12 eV, is 5% above ωB97M-V's vertical ionisation energy. Its peak is 2% above that on Hartree–Fock's levels, and its rate at kT = 3 eV is 10% below theirs."}, "in_ωB97M-V": {"dipole_moment_D": 4.86, "mean_polarisability_Å³": 41.5}, "atoms_in_ωB97X-D3(BJ)_Å": "Ba 0.000 0.000 0.000; I 0.418 0.989 2.724", "run_times": ["ωB97X-D3(BJ) relaxations of a neutral species, with its vibrations, and its single points in four functionals and with spin–orbit coupling, and its ions at that structure, its Hartree–Fock orbitals and its dipole in small fields, in PySCF (2 atoms): 274 s on 4 vCPUs (AMD EPYC).", "ωB97X-D3(BJ) single points of a neutral and its cation, with the neutral's Hartree–Fock orbitals and G0W0 levels, in PySCF (2 atoms): 22 s on 4 vCPUs (AMD EPYC)."]}